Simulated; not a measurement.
{"material": "amorphous B₀.₇Nb₀.₃O₁.₈ on 4H-SiC", "family": "amorphous insulators on GaN and silicon carbide", "design": {"channel": "4H-SiC", "host": "B", "guest": "Nb", "share": 0.3, "nitrogen": 0}, "what": "one periodic stack of amorphous B₀.₇Nb₀.₃O₁.₈ and 4H-SiC(0001), with two interfaces", "formula": "Nb12B28C120H24O84Si120", "method": "Quenched from the melt with the learned potential PET-MAD, and partly relaxed in r²SCAN with the channel's inner planes held. The barriers use this stack's line-up, HSE06 edges for the channel, and dielectric-dependent PBE0 edges for the vibrating glass. The channel is two mirrored halves, whose backs are capped with hydrogen and face each other across a gap.", "check_against_measurements": {"summary": "Barriers for holes were compared with 18 photoemission values from three groups, mostly of simple oxides on GaN. A change of insulator within one group's values was 0.63 eV off, against 1.03 eV for predicting no change, but among the metal oxides alone it was hardly better than predicting no change. Barriers for electrons failed the same check (1.6 eV off, no better than no change), and oxynitrides, the interface's own dipole and the other properties are unchecked.", "properties": {"barrier for holes": {"bar": "missed, with an error in a change of 0.63 eV, where 0.5 was allowed and predicting no change gives 1.03", "least_change_taken_as_resolved": "0.65 eV"}}, "failed": {"barrier for electrons": "an error in a change of 1.63 eV, against a bar of 0.50 and 1.60 for predicting no change"}}, "known_limit": "Against 12 measured cases on GaN and SiC, ten of this method's conduction edges were within about 0.8 eV, as often high as low. MgO's was about 3 eV too low, and that of an oxide of Al and Ti 1.5 eV too high. So a change in the barrier for electrons between insulators was no better than predicting none.", "caveats": ["By our own rule, a cell is partly crystallised if its cations' strongest Bragg peak is over half a perfect crystal's. Glassy ones have 0.15 to 0.4 of it, and some lie between.", "The hybrid's gaps of these glasses can miss those of real films by about 2 eV either way. Silica's is 9.9 eV against a measured 8.9 (Afanas'ev and Stesmans, 2000), and MgO's barriers on GaN are 2.3 eV for holes and 0.1 for electrons, against a measured 1.2 and 2.8 (Supardan and colleagues, 2019)."], "quench_ps": 14.1, "partly_crystallised": false, "strongest_bragg_peak_of_the_cations": 0.252, "barriers_ev": {"electrons": 0.8, "holes": 2.891}, "r2scan_gap_at_one_k_point_ev": 2.278, "largest_force_left_ev_angstrom": 0.359, "structure_from_learned_potential": {"lattice_angstrom": [[9.228, 5.328, 0.0], [-9.228, 5.328, 0.0], [0.0, 0.0, 47.57]], "sites_fractional": [["Si", 0.9974, 0.502, 0.576], ["Si", 0.161, 0.8337, 0.5771], ["Si", 0.9952, 0.9952, 0.5759], ["Si", 0.165, 0.3351, 0.5774], ["Si", 0.3421, 0.6738, 0.5768], ["Si", 0.3343, 0.1693, 0.5758], ["Si", 0.4981, 0.4977, 0.5756], ["Si", 0.6659, 0.8379, 0.5749], ["Si", 0.4987, 0.9956, 0.5762], ["Si", 0.6608, 0.3327, 0.575], ["Si", 0.8311, 0.6667, 0.5755], ["Si", 0.8335, 0.1644, 0.575], ["C", 0.1686, 0.6688, 0.5645], ["C", 0.3315, 0.9998, 0.5642], ["C", 0.1641, 0.1663, 0.5644], ["C", 0.332, 0.5007, 0.564], ["C", 0.5012, 0.8351, 0.5608], ["C", 0.4973, 0.3332, 0.5606], ["C", 0.6641, 0.6674, 0.5636], ["C", 0.8336, 0.9995, 0.5616], ["C", 0.6656, 0.1665, 0.5637], ["C", 0.8301, 0.4992, 0.5628], ["C", 0.9975, 0.832, 0.562], ["C", 0.9995, 0.3351, 0.5634], ["Si", 0.1675, 0.6675, 0.5239], ["Si", 0.3329, 0.9998, 0.5238], ["Si", 0.1663, 0.1668, 0.5238], ["Si", 0.333, 0.5001, 0.5237], ["Si", 0.5, 0.8335, 0.5224], ["Si", 0.4994, 0.3332, 0.5223], ["Si", 0.666, 0.6667, 0.5234], ["Si", 0.8333, 0.9996, 0.5226], ["Si", 0.6662, 0.1663, 0.5234], ["Si", 0.8326, 0.4998, 0.5231], ["Si", 0.9997, 0.8332, 0.5229], ["Si", 0.0003, 0.3339, 0.5234], ["C", 0.1667, 0.5, 0.51], ["C", 0.3333, 0.8333, 0.51], ["C", 0.1667, 1.0, 0.51], ["C", 0.3333, 0.3333, 0.51], ["C", 0.5, 0.6667, 0.51], ["C", 0.5, 0.1667, 0.51], ["C", 0.6667, 0.5, 0.51], ["C", 0.8333, 0.8333, 0.51], ["C", 0.6667, 1.0, 0.51], ["C", 0.8333, 0.3333, 0.51], ["C", 0.0, 0.6667, 0.51], ["C", 0.0, 0.1667, 0.51], ["Si", 0.1667, 0.5, 0.4702], ["Si", 0.3333, 0.8333, 0.4702], ["Si", 0.1667, 1.0, 0.4702], ["Si", 0.3333, 0.3333, 0.4702], ["Si", 0.5, 0.6667, 0.4702], ["Si", 0.5, 0.1667, 0.4702], ["Si", 0.6667, 0.5, 0.4702], ["Si", 0.8333, 0.8333, 0.4702], ["Si", 0.6667, 1.0, 0.4702], ["Si", 0.8333, 0.3333, 0.4702], ["Si", 0.0, 0.6667, 0.4702], ["Si", 0.0, 0.1667, 0.4702], ["C", 0.1667, 0.6667, 0.457], ["C", 0.3333, 0.0, 0.457], ["C", 0.1667, 0.1667, 0.457], ["C", 0.3333, 0.5, 0.457], ["C", 0.5, 0.8333, 0.457], ["C", 0.5, 0.3333, 0.457], ["C", 0.6667, 0.6667, 0.457], ["C", 0.8333, 0.0, 0.457], ["C", 0.6667, 0.1667, 0.457], ["C", 0.8333, 0.5, 0.457], ["C", 0.0, 0.8333, 0.457], ["C", 0.0, 0.3333, 0.457], ["Si", 0.1667, 0.6667, 0.4173], ["Si", 0.3333, 0.0, 0.4173], ["Si", 0.1667, 0.1667, 0.4173], ["Si", 0.3333, 0.5, 0.4173], ["Si", 0.5, 0.8333, 0.4173], ["Si", 0.5, 0.3333, 0.4173], ["Si", 0.6667, 0.6667, 0.4173], ["Si", 0.8333, 0.0, 0.4173], ["Si", 0.6667, 0.1667, 0.4173], ["Si", 0.8333, 0.5, 0.4173], ["Si", 0.0, 0.8333, 0.4173], ["Si", 0.0, 0.3333, 0.4173], ["C", 1.0, 0.5, 0.4042], ["C", 0.1667, 0.8333, 0.4042], ["C", 0.0, 0.0, 0.4042], ["C", 0.1667, 0.3333, 0.4042], ["C", 0.3333, 0.6667, 0.4042], ["C", 0.3333, 0.1667, 0.4042], ["C", 0.5, 0.5, 0.4042], ["C", 0.6667, 0.8333, 0.4042], ["C", 0.5, 1.0, 0.4042], ["C", 0.6667, 0.3333, 0.4042], ["C", 0.8333, 0.6667, 0.4042], ["C", 0.8333, 0.1667, 0.4042], ["Si", 1.0, 0.5, 0.3644], ["Si", 0.1667, 0.8333, 0.3644], ["Si", 0.0, 0.0, 0.3644], ["Si", 0.1667, 0.3333, 0.3644], ["Si", 0.3333, 0.6667, 0.3644], ["Si", 0.3333, 0.1667, 0.3644], ["Si", 0.5, 0.5, 0.3644], ["Si", 0.6667, 0.8333, 0.3644], ["Si", 0.5, 1.0, 0.3644], ["Si", 0.6667, 0.3333, 0.3644], ["Si", 0.8333, 0.6667, 0.3644], ["Si", 0.8333, 0.1667, 0.3644], ["C", 0.1667, 0.6667, 0.3511], ["C", 0.3333, 0.0, 0.3511], ["C", 0.1667, 0.1667, 0.3511], ["C", 0.3333, 0.5, 0.3511], ["C", 0.5, 0.8333, 0.3511], ["C", 0.5, 0.3333, 0.3511], ["C", 0.6667, 0.6667, 0.3511], ["C", 0.8333, 0.0, 0.3511], ["C", 0.6667, 0.1667, 0.3511], ["C", 0.8333, 0.5, 0.3511], ["C", 0.0, 0.8333, 0.3511], ["C", 0.0, 0.3333, 0.3511], ["H", 0.1667, 0.6667, 0.3286], ["H", 0.3333, 0.0, 0.3286], ["H", 0.1667, 0.1667, 0.3286], ["H", 0.3333, 0.5, 0.3286], ["H", 0.5, 0.8333, 0.3286], ["H", 0.5, 0.3333, 0.3286], ["H", 0.6667, 0.6667, 0.3286], ["H", 0.8333, 0.0, 0.3286], ["H", 0.6667, 0.1667, 0.3286], ["H", 0.8333, 0.5, 0.3286], ["H", 0.0, 0.8333, 0.3286], ["H", 0.0, 0.3333, 0.3286], ["Si", 0.0018, 0.5023, 0.0002], ["Si", 0.1698, 0.839, 0.9975], ["Si", 0.9997, 0.007, 0.0008], ["Si", 0.1684, 0.338, 0.0008], ["Si", 0.3306, 0.6653, 0.0004], ["Si", 0.3377, 0.1718, 0.9998], ["Si", 0.4986, 0.498, 0.9999], ["Si", 0.6655, 0.8345, 0.0002], ["Si", 0.5026, 0.0036, 1.0], ["Si", 0.6629, 0.3354, 0.9988], ["Si", 0.831, 0.6678, 0.9982], ["Si", 0.8344, 0.1674, 0.0024], ["C", 0.1666, 0.6715, 0.013], ["C", 0.3351, 0.0024, 0.0123], ["C", 0.1686, 0.1705, 0.0128], ["C", 0.3343, 0.5021, 0.014], ["C", 0.498, 0.8336, 0.0125], ["C", 0.5006, 0.3352, 0.0144], ["C", 0.6662, 0.6682, 0.0124], ["C", 0.8313, 0.9992, 0.0146], ["C", 0.6677, 0.1697, 0.013], ["C", 0.8341, 0.5022, 0.0116], ["C", 0.0007, 0.837, 0.0111], ["C", 0.0003, 0.3351, 0.0141], ["Si", 0.1667, 0.668, 0.0527], ["Si", 0.3336, 0.0002, 0.0524], ["Si", 0.1674, 0.1678, 0.0528], ["Si", 0.3337, 0.5002, 0.0532], ["Si", 0.4992, 0.833, 0.0527], ["Si", 0.5001, 0.3336, 0.0531], ["Si", 0.6667, 0.6667, 0.0525], ["Si", 0.8328, 0.9993, 0.0536], ["Si", 0.6664, 0.1675, 0.0529], ["Si", 0.8334, 0.5004, 0.0522], ["Si", 0.0002, 0.8336, 0.052], ["Si", 0.0002, 0.3339, 0.0534], ["C", 0.1667, 0.5, 0.066], ["C", 0.3333, 0.8333, 0.066], ["C", 0.1667, 1.0, 0.066], ["C", 0.3333, 0.3333, 0.066], ["C", 0.5, 0.6667, 0.066], ["C", 0.5, 0.1667, 0.066], ["C", 0.6667, 0.5, 0.066], ["C", 0.8333, 0.8333, 0.066], ["C", 0.6667, 1.0, 0.066], ["C", 0.8333, 0.3333, 0.066], ["C", 0.0, 0.6667, 0.066], ["C", 0.0, 0.1667, 0.066], ["Si", 0.1667, 0.5, 0.1059], ["Si", 0.3333, 0.8333, 0.1059], ["Si", 0.1667, 1.0, 0.1059], ["Si", 0.3333, 0.3333, 0.1059], ["Si", 0.5, 0.6667, 0.1059], ["Si", 0.5, 0.1667, 0.1059], ["Si", 0.6667, 0.5, 0.1059], ["Si", 0.8333, 0.8333, 0.1059], ["Si", 0.6667, 1.0, 0.1059], ["Si", 0.8333, 0.3333, 0.1059], ["Si", 0.0, 0.6667, 0.1059], ["Si", 0.0, 0.1667, 0.1059], ["C", 0.1667, 0.6667, 0.1191], ["C", 0.3333, 0.0, 0.1191], ["C", 0.1667, 0.1667, 0.1191], ["C", 0.3333, 0.5, 0.1191], ["C", 0.5, 0.8333, 0.1191], ["C", 0.5, 0.3333, 0.1191], ["C", 0.6667, 0.6667, 0.1191], ["C", 0.8333, 0.0, 0.1191], ["C", 0.6667, 0.1667, 0.1191], ["C", 0.8333, 0.5, 0.1191], ["C", 0.0, 0.8333, 0.1191], ["C", 0.0, 0.3333, 0.1191], ["Si", 0.1667, 0.6667, 0.1588], ["Si", 0.3333, 0.0, 0.1588], ["Si", 0.1667, 0.1667, 0.1588], ["Si", 0.3333, 0.5, 0.1588], ["Si", 0.5, 0.8333, 0.1588], ["Si", 0.5, 0.3333, 0.1588], ["Si", 0.6667, 0.6667, 0.1588], ["Si", 0.8333, 0.0, 0.1588], ["Si", 0.6667, 0.1667, 0.1588], ["Si", 0.8333, 0.5, 0.1588], ["Si", 0.0, 0.8333, 0.1588], ["Si", 0.0, 0.3333, 0.1588], ["C", 1.0, 0.5, 0.1719], ["C", 0.1667, 0.8333, 0.1719], ["C", 0.0, 0.0, 0.1719], ["C", 0.1667, 0.3333, 0.1719], ["C", 0.3333, 0.6667, 0.1719], ["C", 0.3333, 0.1667, 0.1719], ["C", 0.5, 0.5, 0.1719], ["C", 0.6667, 0.8333, 0.1719], ["C", 0.5, 1.0, 0.1719], ["C", 0.6667, 0.3333, 0.1719], ["C", 0.8333, 0.6667, 0.1719], ["C", 0.8333, 0.1667, 0.1719], ["Si", 1.0, 0.5, 0.2117], ["Si", 0.1667, 0.8333, 0.2117], ["Si", 0.0, 0.0, 0.2117], ["Si", 0.1667, 0.3333, 0.2117], ["Si", 0.3333, 0.6667, 0.2117], ["Si", 0.3333, 0.1667, 0.2117], ["Si", 0.5, 0.5, 0.2117], ["Si", 0.6667, 0.8333, 0.2117], ["Si", 0.5, 1.0, 0.2117], ["Si", 0.6667, 0.3333, 0.2117], ["Si", 0.8333, 0.6667, 0.2117], ["Si", 0.8333, 0.1667, 0.2117], ["C", 0.1667, 0.6667, 0.225], ["C", 0.3333, 0.0, 0.225], ["C", 0.1667, 0.1667, 0.225], ["C", 0.3333, 0.5, 0.225], ["C", 0.5, 0.8333, 0.225], ["C", 0.5, 0.3333, 0.225], ["C", 0.6667, 0.6667, 0.225], ["C", 0.8333, 0.0, 0.225], ["C", 0.6667, 0.1667, 0.225], ["C", 0.8333, 0.5, 0.225], ["C", 0.0, 0.8333, 0.225], ["C", 0.0, 0.3333, 0.225], ["H", 0.1667, 0.6667, 0.2475], ["H", 0.3333, 0.0, 0.2475], ["H", 0.1667, 0.1667, 0.2475], ["H", 0.3333, 0.5, 0.2475], ["H", 0.5, 0.8333, 0.2475], ["H", 0.5, 0.3333, 0.2475], ["H", 0.6667, 0.6667, 0.2475], ["H", 0.8333, 0.0, 0.2475], ["H", 0.6667, 0.1667, 0.2475], ["H", 0.8333, 0.5, 0.2475], ["H", 0.0, 0.8333, 0.2475], ["H", 0.0, 0.3333, 0.2475], ["O", 0.9415, 0.2438, 0.8537], ["O", 0.1208, 0.9296, 0.6633], ["O", 0.8267, 0.3479, 0.6419], ["B", 0.4248, 0.8205, 0.8884], ["O", 0.5037, 0.8491, 0.9132], ["B", 0.2466, 0.0433, 0.6728], ["O", 0.9915, 0.0342, 0.9666], ["O", 0.6256, 0.3331, 0.6091], ["O", 0.0344, 0.1799, 0.6489], ["O", 0.9612, 0.3641, 0.9058], ["B", 0.8274, 0.2741, 0.6655], ["O", 0.8943, 0.4835, 0.8168], ["O", 0.2659, 0.9284, 0.9161], ["O", 0.7697, 0.7704, 0.9009], ["O", 0.3252, 0.4696, 0.7576], ["B", 0.2511, 0.3255, 0.7505], ["O", 0.1497, 0.5091, 0.7797], ["O", 0.1649, 0.3457, 0.6117], ["O", 0.2969, 0.6292, 0.9661], ["O", 0.7925, 0.9788, 0.8769], ["O", 0.8503, 0.9351, 0.7469], ["O", 0.0205, 0.8324, 0.9275], ["O", 0.8384, 0.6738, 0.6097], ["B", 0.0594, 0.7484, 0.7587], ["O", 0.8388, 0.148, 0.9676], ["O", 0.4501, 0.3645, 0.8635], ["O", 0.8137, 0.7618, 0.781], ["Nb", 0.8292, 0.6623, 0.9236], ["B", 0.9164, 0.4898, 0.6345], ["Nb", 0.4864, 0.333, 0.9398], ["B", 0.8002, 0.1947, 0.7415], ["Nb", 0.9774, 0.8055, 0.6369], ["O", 0.3664, 0.2042, 0.6101], ["Nb", 0.9524, 0.4153, 0.7868], ["O", 0.4574, 0.9531, 0.7562], ["B", 0.2893, 0.948, 0.8877], ["O", 0.685, 0.2936, 0.878], ["O", 0.7302, 0.5859, 0.8392], ["B", 0.4969, 0.3341, 0.6122], ["Nb", 0.635, 0.9719, 0.939], ["O", 0.8507, 0.0378, 0.9282], ["O", 0.1966, 0.2142, 0.77], ["O", 0.2485, 0.4433, 0.8896], ["O", 0.1596, 0.4313, 0.6577], ["O", 0.3254, 0.3121, 0.918], ["B", 0.3361, 0.8152, 0.7587], ["B", 0.5124, 0.841, 0.6192], ["B", 0.2248, 0.3181, 0.902], ["B", 0.1696, 0.1693, 0.7079], ["O", 0.9683, 0.6193, 0.7718], ["B", 0.0079, 0.5079, 0.9035], ["O", 0.0221, 0.8046, 0.8188], ["O", 0.8468, 0.8645, 0.6539], ["O", 0.4993, 0.966, 0.6098], ["B", 0.9663, 0.1936, 0.8287], ["O", 0.7709, 0.1256, 0.6641], ["O", 0.9404, 0.882, 0.8645], ["B", 0.5363, 0.9911, 0.7324], ["O", 0.9579, 0.6053, 0.6532], ["O", 0.2042, 0.8024, 0.7554], ["O", 0.6416, 0.4954, 0.9195], ["B", 0.9323, 0.0583, 0.7318], ["O", 0.1553, 0.5517, 0.7156], ["O", 0.82, 0.6626, 0.964], ["B", 0.1564, 0.8742, 0.9356], ["O", 0.5702, 0.2826, 0.8193], ["O", 0.5233, 0.0042, 0.9651], ["O", 0.9019, 0.3559, 0.6883], ["B", 0.9064, 0.0784, 0.9545], ["B", 0.8331, 0.8757, 0.8805], ["B", 0.1219, 0.3191, 0.639], ["O", 0.3882, 0.7046, 0.61], ["O", 0.9438, 0.2523, 0.8047], ["B", 0.2885, 0.1917, 0.7872], ["O", 0.6569, 0.8579, 0.6094], ["Nb", 0.8335, 0.6284, 0.8047], ["O", 0.4321, 0.2743, 0.7793], ["O", 0.9737, 0.9726, 0.6103], ["O", 0.2561, 0.1529, 0.6886], ["Nb", 0.4105, 0.8909, 0.6717], ["O", 0.4722, 0.9062, 0.7085], ["O", 0.0889, 0.1961, 0.8978], ["O", 0.6445, 0.3331, 0.9654], ["O", 0.03, 0.0639, 0.7123], ["O", 0.3798, 0.6877, 0.8771], ["O", 0.9161, 0.1763, 0.7363], ["O", 0.0369, 0.5015, 0.9659], ["O", 0.9892, 0.5138, 0.6099], ["Nb", 0.845, 0.0308, 0.6393], ["O", 0.134, 0.8374, 0.6111], ["Nb", 0.098, 0.9773, 0.8379], ["O", 0.1502, 0.602, 0.8964], ["B", 0.6318, 0.2126, 0.9019], ["O", 0.234, 0.73, 0.6696], ["O", 0.2407, 0.0967, 0.8089], ["B", 0.1664, 0.5003, 0.9637], ["O", 0.0061, 0.8334, 0.7482], ["O", 0.6696, 0.4699, 0.7857], ["O", 0.1853, 0.8522, 0.9633], ["O", 0.917, 0.5618, 0.9074], ["O", 0.5302, 0.8524, 0.6496], ["B", 0.8893, 0.8414, 0.7583], ["B", 0.2795, 0.5611, 0.7658], ["O", 0.8428, 0.1459, 0.6087], ["Nb", 0.9049, 0.1759, 0.8909], ["O", 0.6702, 0.1052, 0.729], ["B", 0.5569, 0.3401, 0.7942], ["O", 0.0125, 0.0974, 0.8282], ["O", 0.3756, 0.0461, 0.6664], ["O", 0.1633, 0.369, 0.9664], ["O", 0.5187, 0.2015, 0.9162], ["O", 0.2344, 0.2968, 0.7224], ["O", 0.4976, 0.4638, 0.6098], ["O", 0.662, 0.8497, 0.9655], ["O", 0.3934, 0.918, 0.8771], ["O", 0.2262, 0.9938, 0.8682], ["B", 0.2571, 0.5724, 0.8879], ["O", 0.4918, 0.4816, 0.9662], ["Nb", 0.0917, 0.5272, 0.6821], ["Nb", 0.6138, 0.3881, 0.8534], ["O", 0.3468, 0.1823, 0.9661], ["O", 0.7006, 0.1365, 0.9105], ["O", 0.8179, 0.3082, 0.7578], ["O", 0.3665, 0.7068, 0.7626]]}, "structure_after_r2scan": {"lattice_angstrom": [[9.228, 5.328, 0.0], [-9.228, 5.328, 0.0], [0.0, 0.0, 47.57]], "sites_fractional": [["Si", 0.9978, 0.501, 0.577], ["Si", 0.1619, 0.8338, 0.5768], ["Si", 0.9963, 0.9961, 0.5755], ["Si", 0.1668, 0.3348, 0.5771], ["Si", 0.3418, 0.6727, 0.5767], ["Si", 0.3356, 0.169, 0.5759], ["Si", 0.4993, 0.4981, 0.5757], ["Si", 0.6662, 0.8373, 0.575], ["Si", 0.4996, 0.9954, 0.5764], ["Si", 0.6633, 0.3332, 0.5753], ["Si", 0.8316, 0.6678, 0.575], ["Si", 0.835, 0.1648, 0.5754], ["C", 0.1681, 0.6676, 0.5649], ["C", 0.3327, 0.9997, 0.5643], ["C", 0.1658, 0.1664, 0.5643], ["C", 0.3331, 0.5007, 0.5638], ["C", 0.5013, 0.8347, 0.5608], ["C", 0.499, 0.3332, 0.5608], ["C", 0.6642, 0.6675, 0.5633], ["C", 0.8338, 0.9997, 0.5618], ["C", 0.6667, 0.1665, 0.564], ["C", 0.832, 0.4997, 0.5631], ["C", 0.9986, 0.8328, 0.5617], ["C", 0.0008, 0.3354, 0.5637], ["Si", 0.1671, 0.6669, 0.524], ["Si", 0.3332, 0.9998, 0.5238], ["Si", 0.1666, 0.1667, 0.5237], ["Si", 0.3333, 0.5002, 0.5236], ["Si", 0.5002, 0.8335, 0.5225], ["Si", 0.4997, 0.3332, 0.5224], ["Si", 0.6658, 0.6667, 0.5233], ["Si", 0.8332, 0.9995, 0.5227], ["Si", 0.6664, 0.1663, 0.5236], ["Si", 0.833, 0.4997, 0.5233], ["Si", 0.9998, 0.8333, 0.5228], ["Si", 0.0004, 0.3339, 0.5236], ["C", 0.1667, 0.5, 0.51], ["C", 0.3333, 0.8333, 0.51], ["C", 0.1667, 1.0, 0.51], ["C", 0.3333, 0.3333, 0.51], ["C", 0.5, 0.6667, 0.51], ["C", 0.5, 0.1667, 0.51], ["C", 0.6667, 0.5, 0.51], ["C", 0.8333, 0.8333, 0.51], ["C", 0.6667, 1.0, 0.51], ["C", 0.8333, 0.3333, 0.51], ["C", 0.0, 0.6667, 0.51], ["C", 0.0, 0.1667, 0.51], ["Si", 0.1667, 0.5, 0.4702], ["Si", 0.3333, 0.8333, 0.4702], ["Si", 0.1667, 1.0, 0.4702], ["Si", 0.3333, 0.3333, 0.4702], ["Si", 0.5, 0.6667, 0.4702], ["Si", 0.5, 0.1667, 0.4702], ["Si", 0.6667, 0.5, 0.4702], ["Si", 0.8333, 0.8333, 0.4702], ["Si", 0.6667, 1.0, 0.4702], ["Si", 0.8333, 0.3333, 0.4702], ["Si", 0.0, 0.6667, 0.4702], ["Si", 0.0, 0.1667, 0.4702], ["C", 0.1667, 0.6667, 0.457], ["C", 0.3333, 0.0, 0.457], ["C", 0.1667, 0.1667, 0.457], ["C", 0.3333, 0.5, 0.457], ["C", 0.5, 0.8333, 0.457], ["C", 0.5, 0.3333, 0.457], ["C", 0.6667, 0.6667, 0.457], ["C", 0.8333, 0.0, 0.457], ["C", 0.6667, 0.1667, 0.457], ["C", 0.8333, 0.5, 0.457], ["C", 0.0, 0.8333, 0.457], ["C", 0.0, 0.3333, 0.457], ["Si", 0.1667, 0.6667, 0.4173], ["Si", 0.3333, 0.0, 0.4173], ["Si", 0.1667, 0.1667, 0.4173], ["Si", 0.3333, 0.5, 0.4173], ["Si", 0.5, 0.8333, 0.4173], ["Si", 0.5, 0.3333, 0.4173], ["Si", 0.6667, 0.6667, 0.4173], ["Si", 0.8333, 0.0, 0.4173], ["Si", 0.6667, 0.1667, 0.4173], ["Si", 0.8333, 0.5, 0.4173], ["Si", 0.0, 0.8333, 0.4173], ["Si", 0.0, 0.3333, 0.4173], ["C", 1.0, 0.5, 0.4042], ["C", 0.1667, 0.8333, 0.4042], ["C", 0.0, 0.0, 0.4042], ["C", 0.1667, 0.3333, 0.4042], ["C", 0.3333, 0.6667, 0.4042], ["C", 0.3333, 0.1667, 0.4042], ["C", 0.5, 0.5, 0.4042], ["C", 0.6667, 0.8333, 0.4042], ["C", 0.5, 1.0, 0.4042], ["C", 0.6667, 0.3333, 0.4042], ["C", 0.8333, 0.6667, 0.4042], ["C", 0.8333, 0.1667, 0.4042], ["Si", 1.0, 0.5, 0.3644], ["Si", 0.1667, 0.8333, 0.3644], ["Si", 0.0, 0.0, 0.3644], ["Si", 0.1667, 0.3333, 0.3644], ["Si", 0.3333, 0.6667, 0.3644], ["Si", 0.3333, 0.1667, 0.3644], ["Si", 0.5, 0.5, 0.3644], ["Si", 0.6667, 0.8333, 0.3644], ["Si", 0.5, 1.0, 0.3644], ["Si", 0.6667, 0.3333, 0.3644], ["Si", 0.8333, 0.6667, 0.3644], ["Si", 0.8333, 0.1667, 0.3644], ["C", 0.1667, 0.6667, 0.3511], ["C", 0.3333, 0.0, 0.3511], ["C", 0.1667, 0.1667, 0.3511], ["C", 0.3333, 0.5, 0.3511], ["C", 0.5, 0.8333, 0.3511], ["C", 0.5, 0.3333, 0.3511], ["C", 0.6667, 0.6667, 0.3511], ["C", 0.8333, 0.0, 0.3511], ["C", 0.6667, 0.1667, 0.3511], ["C", 0.8333, 0.5, 0.3511], ["C", 0.0, 0.8333, 0.3511], ["C", 0.0, 0.3333, 0.3511], ["H", 0.1667, 0.6667, 0.3286], ["H", 0.3333, 0.0, 0.3286], ["H", 0.1667, 0.1667, 0.3286], ["H", 0.3333, 0.5, 0.3286], ["H", 0.5, 0.8333, 0.3286], ["H", 0.5, 0.3333, 0.3286], ["H", 0.6667, 0.6667, 0.3286], ["H", 0.8333, 0.0, 0.3286], ["H", 0.6667, 0.1667, 0.3286], ["H", 0.8333, 0.5, 0.3286], ["H", 0.0, 0.8333, 0.3286], ["H", 0.0, 0.3333, 0.3286], ["Si", 0.0014, 0.4996, 0.0004], ["Si", 0.1685, 0.8346, 0.999], ["Si", 0.9995, 0.0036, 0.0011], ["Si", 0.1678, 0.3354, 0.0006], ["Si", 0.3301, 0.6629, 0.0007], ["Si", 0.3367, 0.168, 0.0], ["Si", 0.4984, 0.495, 0.9994], ["Si", 0.6647, 0.8305, 0.0011], ["Si", 0.5015, 0.9998, 0.0003], ["Si", 0.6629, 0.3324, 0.9988], ["Si", 0.8305, 0.6646, 0.9984], ["Si", 0.834, 0.1641, 0.0022], ["C", 0.1659, 0.6681, 0.0136], ["C", 0.3346, 0.9997, 0.0127], ["C", 0.1684, 0.1682, 0.0127], ["C", 0.3348, 0.4996, 0.0138], ["C", 0.4975, 0.8309, 0.0129], ["C", 0.5003, 0.3327, 0.0142], ["C", 0.6655, 0.6644, 0.0125], ["C", 0.8311, 0.9967, 0.0147], ["C", 0.6674, 0.1671, 0.0127], ["C", 0.8336, 0.4994, 0.0117], ["C", 0.9994, 0.8338, 0.0114], ["C", 0.9994, 0.3321, 0.014], ["Si", 0.1664, 0.6672, 0.0529], ["Si", 0.3338, 0.9999, 0.0526], ["Si", 0.1675, 0.1677, 0.0528], ["Si", 0.3339, 0.4996, 0.053], ["Si", 0.4989, 0.8324, 0.0529], ["Si", 0.5, 0.3333, 0.053], ["Si", 0.6663, 0.6659, 0.0526], ["Si", 0.8327, 0.9989, 0.0536], ["Si", 0.6665, 0.1671, 0.0528], ["Si", 0.8333, 0.4998, 0.0522], ["Si", 0.9996, 0.833, 0.0522], ["Si", 0.9998, 0.3332, 0.0533], ["C", 0.1667, 0.5, 0.066], ["C", 0.3333, 0.8333, 0.066], ["C", 0.1667, 1.0, 0.066], ["C", 0.3333, 0.3333, 0.066], ["C", 0.5, 0.6667, 0.066], ["C", 0.5, 0.1667, 0.066], ["C", 0.6667, 0.5, 0.066], ["C", 0.8333, 0.8333, 0.066], ["C", 0.6667, 1.0, 0.066], ["C", 0.8333, 0.3333, 0.066], ["C", 0.0, 0.6667, 0.066], ["C", 0.0, 0.1667, 0.066], ["Si", 0.1667, 0.5, 0.1059], ["Si", 0.3333, 0.8333, 0.1059], ["Si", 0.1667, 1.0, 0.1059], ["Si", 0.3333, 0.3333, 0.1059], ["Si", 0.5, 0.6667, 0.1059], ["Si", 0.5, 0.1667, 0.1059], ["Si", 0.6667, 0.5, 0.1059], ["Si", 0.8333, 0.8333, 0.1059], ["Si", 0.6667, 1.0, 0.1059], ["Si", 0.8333, 0.3333, 0.1059], ["Si", 0.0, 0.6667, 0.1059], ["Si", 0.0, 0.1667, 0.1059], ["C", 0.1667, 0.6667, 0.1191], ["C", 0.3333, 0.0, 0.1191], ["C", 0.1667, 0.1667, 0.1191], ["C", 0.3333, 0.5, 0.1191], ["C", 0.5, 0.8333, 0.1191], ["C", 0.5, 0.3333, 0.1191], ["C", 0.6667, 0.6667, 0.1191], ["C", 0.8333, 0.0, 0.1191], ["C", 0.6667, 0.1667, 0.1191], ["C", 0.8333, 0.5, 0.1191], ["C", 0.0, 0.8333, 0.1191], ["C", 0.0, 0.3333, 0.1191], ["Si", 0.1667, 0.6667, 0.1588], ["Si", 0.3333, 0.0, 0.1588], ["Si", 0.1667, 0.1667, 0.1588], ["Si", 0.3333, 0.5, 0.1588], ["Si", 0.5, 0.8333, 0.1588], ["Si", 0.5, 0.3333, 0.1588], ["Si", 0.6667, 0.6667, 0.1588], ["Si", 0.8333, 0.0, 0.1588], ["Si", 0.6667, 0.1667, 0.1588], ["Si", 0.8333, 0.5, 0.1588], ["Si", 0.0, 0.8333, 0.1588], ["Si", 0.0, 0.3333, 0.1588], ["C", 1.0, 0.5, 0.1719], ["C", 0.1667, 0.8333, 0.1719], ["C", 0.0, 0.0, 0.1719], ["C", 0.1667, 0.3333, 0.1719], ["C", 0.3333, 0.6667, 0.1719], ["C", 0.3333, 0.1667, 0.1719], ["C", 0.5, 0.5, 0.1719], ["C", 0.6667, 0.8333, 0.1719], ["C", 0.5, 1.0, 0.1719], ["C", 0.6667, 0.3333, 0.1719], ["C", 0.8333, 0.6667, 0.1719], ["C", 0.8333, 0.1667, 0.1719], ["Si", 1.0, 0.5, 0.2117], ["Si", 0.1667, 0.8333, 0.2117], ["Si", 0.0, 0.0, 0.2117], ["Si", 0.1667, 0.3333, 0.2117], ["Si", 0.3333, 0.6667, 0.2117], ["Si", 0.3333, 0.1667, 0.2117], ["Si", 0.5, 0.5, 0.2117], ["Si", 0.6667, 0.8333, 0.2117], ["Si", 0.5, 1.0, 0.2117], ["Si", 0.6667, 0.3333, 0.2117], ["Si", 0.8333, 0.6667, 0.2117], ["Si", 0.8333, 0.1667, 0.2117], ["C", 0.1667, 0.6667, 0.225], ["C", 0.3333, 0.0, 0.225], ["C", 0.1667, 0.1667, 0.225], ["C", 0.3333, 0.5, 0.225], ["C", 0.5, 0.8333, 0.225], ["C", 0.5, 0.3333, 0.225], ["C", 0.6667, 0.6667, 0.225], ["C", 0.8333, 0.0, 0.225], ["C", 0.6667, 0.1667, 0.225], ["C", 0.8333, 0.5, 0.225], ["C", 0.0, 0.8333, 0.225], ["C", 0.0, 0.3333, 0.225], ["H", 0.1667, 0.6667, 0.2475], ["H", 0.3333, 0.0, 0.2475], ["H", 0.1667, 0.1667, 0.2475], ["H", 0.3333, 0.5, 0.2475], ["H", 0.5, 0.8333, 0.2475], ["H", 0.5, 0.3333, 0.2475], ["H", 0.6667, 0.6667, 0.2475], ["H", 0.8333, 0.0, 0.2475], ["H", 0.6667, 0.1667, 0.2475], ["H", 0.8333, 0.5, 0.2475], ["H", 0.0, 0.8333, 0.2475], ["H", 0.0, 0.3333, 0.2475], ["O", 0.9526, 0.2229, 0.8551], ["O", 0.1243, 0.9309, 0.663], ["O", 0.8417, 0.3587, 0.6483], ["B", 0.4203, 0.7901, 0.8902], ["O", 0.4985, 0.8183, 0.9149], ["B", 0.2557, 0.027, 0.6724], ["O", 0.9909, 0.0281, 0.9669], ["O", 0.6304, 0.3355, 0.6095], ["O", 0.0496, 0.1755, 0.6486], ["O", 0.954, 0.3396, 0.9078], ["B", 0.8592, 0.2768, 0.6679], ["O", 0.9634, 0.4836, 0.8213], ["O", 0.2761, 0.9074, 0.9193], ["O", 0.7777, 0.7535, 0.9006], ["O", 0.3908, 0.4516, 0.7642], ["B", 0.3194, 0.309, 0.7562], ["O", 0.2181, 0.5046, 0.784], ["O", 0.1722, 0.3447, 0.6115], ["O", 0.2972, 0.6286, 0.9664], ["O", 0.7972, 0.9585, 0.8767], ["O", 0.9204, 0.9327, 0.7553], ["O", 0.0263, 0.8155, 0.9271], ["O", 0.8368, 0.6795, 0.609], ["B", 0.1295, 0.7457, 0.7648], ["O", 0.837, 0.1403, 0.9674], ["O", 0.4683, 0.4096, 0.8673], ["O", 0.8696, 0.7411, 0.7856], ["Nb", 0.8348, 0.6478, 0.9243], ["B", 0.9227, 0.495, 0.6367], ["Nb", 0.4851, 0.3232, 0.9401], ["B", 0.8639, 0.1937, 0.7459], ["Nb", 0.9777, 0.8017, 0.6362], ["O", 0.3707, 0.2044, 0.6102], ["Nb", 0.0199, 0.4206, 0.7896], ["O", 0.525, 0.9383, 0.7598], ["B", 0.3033, 0.9348, 0.8913], ["O", 0.6904, 0.285, 0.8814], ["O", 0.7771, 0.5887, 0.8445], ["B", 0.5008, 0.3352, 0.6123], ["Nb", 0.6261, 0.9533, 0.9398], ["O", 0.8405, 0.0171, 0.9291], ["O", 0.2545, 0.1976, 0.7755], ["O", 0.2271, 0.4085, 0.8882], ["O", 0.2246, 0.4133, 0.6596], ["O", 0.3232, 0.3, 0.9184], ["B", 0.404, 0.8009, 0.7617], ["B", 0.5113, 0.839, 0.6188], ["B", 0.2144, 0.2931, 0.9029], ["B", 0.2308, 0.1611, 0.7124], ["O", 0.0328, 0.6142, 0.7759], ["B", 0.0072, 0.485, 0.9064], ["O", 0.0643, 0.7896, 0.8256], ["O", 0.8474, 0.8637, 0.6539], ["O", 0.5008, 0.9642, 0.61], ["B", 0.006, 0.1887, 0.8316], ["O", 0.793, 0.1282, 0.6655], ["O", 0.9596, 0.8742, 0.8664], ["B", 0.5984, 0.9917, 0.7355], ["O", 0.9498, 0.618, 0.6511], ["O", 0.2707, 0.7866, 0.7592], ["O", 0.6445, 0.4777, 0.915], ["B", 0.9977, 0.0531, 0.7392], ["O", 0.2214, 0.4799, 0.7214], ["O", 0.8167, 0.6534, 0.964], ["B", 0.16, 0.8577, 0.9371], ["O", 0.5896, 0.3045, 0.8316], ["O", 0.519, 0.9938, 0.9653], ["O", 0.9563, 0.3495, 0.6898], ["B", 0.9013, 0.0667, 0.9548], ["B", 0.8455, 0.8619, 0.8808], ["B", 0.1509, 0.3097, 0.639], ["O", 0.3878, 0.7024, 0.61], ["O", 0.9988, 0.2519, 0.8071], ["B", 0.3389, 0.1673, 0.7931], ["O", 0.6566, 0.857, 0.6097], ["Nb", 0.8837, 0.6105, 0.8114], ["O", 0.4855, 0.2441, 0.7862], ["O", 0.9765, 0.9756, 0.6099], ["O", 0.2929, 0.1457, 0.6885], ["Nb", 0.4223, 0.8686, 0.6775], ["O", 0.5296, 0.924, 0.7105], ["O", 0.0798, 0.1673, 0.901], ["O", 0.6454, 0.33, 0.9651], ["O", 0.093, 0.0597, 0.7193], ["O", 0.3736, 0.6575, 0.8786], ["O", 0.976, 0.1682, 0.7426], ["O", 0.0371, 0.5004, 0.9661], ["O", 0.9866, 0.5026, 0.6113], ["Nb", 0.857, 0.0321, 0.6387], ["O", 0.1351, 0.8361, 0.6108], ["Nb", 0.1299, 0.9676, 0.8426], ["O", 0.1529, 0.5779, 0.9016], ["B", 0.6283, 0.1954, 0.9033], ["O", 0.2488, 0.6959, 0.683], ["O", 0.2812, 0.0704, 0.8142], ["B", 0.1672, 0.4998, 0.9635], ["O", 0.0857, 0.8433, 0.7579], ["O", 0.7236, 0.4447, 0.7931], ["O", 0.1816, 0.8413, 0.9651], ["O", 0.919, 0.543, 0.9089], ["O", 0.5238, 0.8412, 0.6502], ["B", 0.9582, 0.8369, 0.7659], ["B", 0.3458, 0.5468, 0.7698], ["O", 0.8463, 0.1497, 0.6093], ["Nb", 0.8997, 0.1534, 0.8919], ["O", 0.7328, 0.1064, 0.7338], ["B", 0.5991, 0.3291, 0.8033], ["O", 0.0641, 0.1024, 0.8327], ["O", 0.3714, 0.0025, 0.667], ["O", 0.1639, 0.3684, 0.9663], ["O", 0.5144, 0.1856, 0.9175], ["O", 0.3161, 0.2793, 0.7283], ["O", 0.4995, 0.4639, 0.6098], ["O", 0.6593, 0.838, 0.9663], ["O", 0.3909, 0.8894, 0.8788], ["O", 0.2524, 0.0025, 0.8743], ["B", 0.2515, 0.5441, 0.8895], ["O", 0.4946, 0.476, 0.9654], ["Nb", 0.1581, 0.4866, 0.6888], ["Nb", 0.6314, 0.4166, 0.8649], ["O", 0.3478, 0.1762, 0.9661], ["O", 0.6887, 0.109, 0.9103], ["O", 0.8881, 0.316, 0.7601], ["O", 0.4334, 0.6909, 0.7643]]}, "definitions": "The barrier for holes is the channel's valence edge less the insulator's, and that for electrons is the insulator's conduction edge less the channel's. By our own rule, the glass's valence edge passes over one filled level for every 20 anions, which in oxides usually puts it 0.2 to 0.7 eV under the highest, and with nitrogen can put it further. Its conduction edge passes over up to as many empty levels that are spread over fewer than ten atoms.", "run_times": ["r²SCAN and HSE06 on the channel's crystal (8 atoms): 8 s on 16 vCPUs (Intel Xeon).", "melt, quench and vibrations of the glass with PET-MAD, 6 runs (112 atoms): 1,916 to 3,108 s each on 4 vCPUs (AMD EPYC).", "r²SCAN relaxation of the glass in the DFT code, 6 runs (112 atoms): 292 to 1,281 s each on 16 vCPUs (AMD EPYC, Intel Xeon).", "levels of the glass in the DFT code, once with HSE06 and twice with dielectric-dependent PBE0, 6 runs (112 atoms): 316 to 474 s each on 16 vCPUs (AMD EPYC, Intel Xeon).", "melt and quench of the insulator on the channel with PET-MAD, 10 runs (292 atoms): 987 to 1,894 s each on 16 vCPUs (AMD EPYC, Intel Xeon).", "r²SCAN relaxation of the stack in the DFT code, 10 runs (388 atoms): 258 to 511 s each on 16 vCPUs (AMD EPYC, Intel Xeon)."]}